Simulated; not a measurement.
{"material": "amorphous Hf₀.₆Ge₀.₄O₂ on GaN", "family": "amorphous insulators on GaN and silicon carbide", "design": {"channel": "GaN", "host": "Hf", "guest": "Ge", "share": 0.4, "nitrogen": 0}, "what": "one periodic stack of amorphous Hf₀.₆Ge₀.₄O₂ and GaN(0001), with two interfaces", "formula": "Ga120Hf22Ge15H18N120O83", "method": "Quenched from the melt with the learned potential PET-MAD, and partly relaxed in r²SCAN with the channel's inner planes held. The barriers use this stack's line-up, HSE06 edges for the channel, and dielectric-dependent PBE0 edges for the vibrating glass. The channel is two mirrored halves, whose backs are capped with hydrogen and face each other across a gap.", "check_against_measurements": {"summary": "Barriers for holes were compared with 18 photoemission values from three groups, mostly of simple oxides on GaN. A change of insulator within one group's values was 0.63 eV off, against 1.03 eV for predicting no change, but among the metal oxides alone it was hardly better than predicting no change. Barriers for electrons failed the same check (1.6 eV off, no better than no change), and oxynitrides, the interface's own dipole and the other properties are unchecked.", "properties": {"barrier for holes": {"bar": "missed, with an error in a change of 0.63 eV, where 0.5 was allowed and predicting no change gives 1.03", "least_change_taken_as_resolved": "0.65 eV"}}, "failed": {"barrier for electrons": "an error in a change of 1.63 eV, against a bar of 0.50 and 1.60 for predicting no change"}}, "known_limit": "Against 12 measured cases on GaN and SiC, ten of this method's conduction edges were within about 0.8 eV, as often high as low. MgO's was about 3 eV too low, and that of an oxide of Al and Ti 1.5 eV too high. So a change in the barrier for electrons between insulators was no better than predicting none.", "caveats": ["By our own rule, a cell is partly crystallised if its cations' strongest Bragg peak is over half a perfect crystal's. Glassy ones have 0.15 to 0.4 of it, and some lie between.", "The hybrid's gaps of these glasses can miss those of real films by about 2 eV either way. Silica's is 9.9 eV against a measured 8.9 (Afanas'ev and Stesmans, 2000), and MgO's barriers on GaN are 2.3 eV for holes and 0.1 for electrons, against a measured 1.2 and 2.8 (Supardan and colleagues, 2019)."], "against_photoemission": "This very pair wasn't compared. In the check's HfO₂ on GaN, the barrier for holes is 0.31 eV above the median of 2 series of measurements (whose values span 1.3 eV). This design may miss by another amount.", "quench_ps": 13.8, "partly_crystallised": false, "strongest_bragg_peak_of_the_cations": 0.287, "barriers_ev": {"electrons": 1.837, "holes": 1.25}, "r2scan_gap_at_one_k_point_ev": 2.421, "largest_force_left_ev_angstrom": 0.088, "structure_from_learned_potential": {"lattice_angstrom": [[9.567, 5.524, 0.0], [-9.567, 5.524, 0.0], [0.0, 0.0, 45.56]], "sites_fractional": [["Ga", 0.0019, 0.5055, 0.6169], ["Ga", 0.1679, 0.8366, 0.6143], ["Ga", 0.994, 0.0019, 0.6135], ["Ga", 0.1636, 0.334, 0.6181], ["Ga", 0.3295, 0.6662, 0.6138], ["Ga", 0.3313, 0.1679, 0.6142], ["Ga", 0.4952, 0.4974, 0.616], ["Ga", 0.659, 0.8281, 0.6139], ["Ga", 0.4995, 0.0024, 0.6148], ["Ga", 0.6698, 0.3391, 0.6171], ["Ga", 0.8366, 0.6712, 0.6154], ["Ga", 0.8326, 0.1725, 0.6165], ["N", 0.1655, 0.6686, 0.6013], ["N", 0.3339, 0.0021, 0.6011], ["N", 0.1617, 0.169, 0.6014], ["N", 0.3289, 0.498, 0.6016], ["N", 0.4961, 0.8324, 0.6008], ["N", 0.5019, 0.3361, 0.602], ["N", 0.6649, 0.6643, 0.6021], ["N", 0.824, 0.0003, 0.6016], ["N", 0.6673, 0.1714, 0.6021], ["N", 0.8375, 0.5052, 0.6015], ["N", 0.0016, 0.8382, 0.6007], ["N", 1.0, 0.3378, 0.6028], ["Ga", 0.1658, 0.6663, 0.5585], ["Ga", 0.3335, 0.0002, 0.5585], ["Ga", 0.1661, 0.1677, 0.5588], ["Ga", 0.3324, 0.4989, 0.5589], ["Ga", 0.4995, 0.8334, 0.5582], ["Ga", 0.5012, 0.3341, 0.5591], ["Ga", 0.6665, 0.6657, 0.5589], ["Ga", 0.8319, 0.0005, 0.5586], ["Ga", 0.6674, 0.1679, 0.5592], ["Ga", 0.8342, 0.5003, 0.5591], ["Ga", 0.0002, 0.8337, 0.5584], ["Ga", 0.0006, 0.3342, 0.5596], ["N", 0.0, 0.5, 0.5448], ["N", 0.1667, 0.8333, 0.5448], ["N", 0.0, 0.0, 0.5448], ["N", 0.1667, 0.3333, 0.5448], ["N", 0.3333, 0.6667, 0.5448], ["N", 0.3333, 0.1667, 0.5448], ["N", 0.5, 0.5, 0.5448], ["N", 0.6667, 0.8333, 0.5448], ["N", 0.5, 0.0, 0.5448], ["N", 0.6667, 0.3333, 0.5448], ["N", 0.8333, 0.6667, 0.5448], ["N", 0.8333, 0.1667, 0.5448], ["Ga", 0.0, 0.5, 0.5018], ["Ga", 0.1667, 0.8333, 0.5018], ["Ga", 0.0, 0.0, 0.5018], ["Ga", 0.1667, 0.3333, 0.5018], ["Ga", 0.3333, 0.6667, 0.5018], ["Ga", 0.3333, 0.1667, 0.5018], ["Ga", 0.5, 0.5, 0.5018], ["Ga", 0.6667, 0.8333, 0.5018], ["Ga", 0.5, 0.0, 0.5018], ["Ga", 0.6667, 0.3333, 0.5018], ["Ga", 0.8333, 0.6667, 0.5018], ["Ga", 0.8333, 0.1667, 0.5018], ["N", 0.1667, 0.6667, 0.4878], ["N", 0.3333, 1.0, 0.4878], ["N", 0.1667, 0.1667, 0.4878], ["N", 0.3333, 0.5, 0.4878], ["N", 0.5, 0.8333, 0.4878], ["N", 0.5, 0.3333, 0.4878], ["N", 0.6667, 0.6667, 0.4878], ["N", 0.8333, 1.0, 0.4878], ["N", 0.6667, 0.1667, 0.4878], ["N", 0.8333, 0.5, 0.4878], ["N", 0.0, 0.8333, 0.4878], ["N", 1.0, 0.3333, 0.4878], ["Ga", 0.1667, 0.6667, 0.4448], ["Ga", 0.3333, 1.0, 0.4448], ["Ga", 0.1667, 0.1667, 0.4448], ["Ga", 0.3333, 0.5, 0.4448], ["Ga", 0.5, 0.8333, 0.4448], ["Ga", 0.5, 0.3333, 0.4448], ["Ga", 0.6667, 0.6667, 0.4448], ["Ga", 0.8333, 1.0, 0.4448], ["Ga", 0.6667, 0.1667, 0.4448], ["Ga", 0.8333, 0.5, 0.4448], ["Ga", 0.0, 0.8333, 0.4448], ["Ga", 1.0, 0.3333, 0.4448], ["N", 0.0, 0.5, 0.4308], ["N", 0.1667, 0.8333, 0.4308], ["N", 0.0, 0.0, 0.4308], ["N", 0.1667, 0.3333, 0.4308], ["N", 0.3333, 0.6667, 0.4308], ["N", 0.3333, 0.1667, 0.4308], ["N", 0.5, 0.5, 0.4308], ["N", 0.6667, 0.8333, 0.4308], ["N", 0.5, 0.0, 0.4308], ["N", 0.6667, 0.3333, 0.4308], ["N", 0.8333, 0.6667, 0.4308], ["N", 0.8333, 0.1667, 0.4308], ["Ga", 0.0, 0.5, 0.3878], ["Ga", 0.1667, 0.8333, 0.3878], ["Ga", 0.0, 0.0, 0.3878], ["Ga", 0.1667, 0.3333, 0.3878], ["Ga", 0.3333, 0.6667, 0.3878], ["Ga", 0.3333, 0.1667, 0.3878], ["Ga", 0.5, 0.5, 0.3878], ["Ga", 0.6667, 0.8333, 0.3878], ["Ga", 0.5, 0.0, 0.3878], ["Ga", 0.6667, 0.3333, 0.3878], ["Ga", 0.8333, 0.6667, 0.3878], ["Ga", 0.8333, 0.1667, 0.3878], ["N", 0.1667, 0.6667, 0.3738], ["N", 0.3333, 1.0, 0.3738], ["N", 0.1667, 0.1667, 0.3738], ["N", 0.3333, 0.5, 0.3738], ["N", 0.5, 0.8333, 0.3738], ["N", 0.5, 0.3333, 0.3738], ["N", 0.6667, 0.6667, 0.3738], ["N", 0.8333, 1.0, 0.3738], ["N", 0.6667, 0.1667, 0.3738], ["N", 0.8333, 0.5, 0.3738], ["N", 0.0, 0.8333, 0.3738], ["N", 1.0, 0.3333, 0.3738], ["H", 0.3333, 1.0, 0.3514], ["H", 0.1667, 0.1667, 0.3514], ["H", 0.3333, 0.5, 0.3514], ["H", 0.5, 0.8333, 0.3514], ["H", 0.6667, 0.6667, 0.3514], ["H", 0.6667, 0.1667, 0.3514], ["H", 0.8333, 0.5, 0.3514], ["H", 0.0, 0.8333, 0.3514], ["H", 1.0, 0.3333, 0.3514], ["Ga", 0.9982, 0.4941, 0.9985], ["Ga", 0.1743, 0.8308, 0.9978], ["Ga", 0.9999, 0.9987, 0.9988], ["Ga", 0.1658, 0.3279, 0.9983], ["Ga", 0.3343, 0.6568, 0.9987], ["Ga", 0.3337, 0.1623, 0.0011], ["Ga", 0.5015, 0.4915, 0.0011], ["Ga", 0.6689, 0.8258, 0.9998], ["Ga", 0.5024, 0.998, 0.0008], ["Ga", 0.6681, 0.3294, 0.0025], ["Ga", 0.8389, 0.6626, 0.0019], ["Ga", 0.8288, 0.1619, 0.0043], ["N", 0.1679, 0.6618, 0.0122], ["N", 0.3349, 0.9946, 0.0145], ["N", 0.1649, 0.1637, 0.0135], ["N", 0.332, 0.4927, 0.0141], ["N", 0.5, 0.8274, 0.0121], ["N", 0.5002, 0.3261, 0.0153], ["N", 0.6687, 0.6596, 0.0145], ["N", 0.8326, 0.9942, 0.0146], ["N", 0.6631, 0.1611, 0.0165], ["N", 0.8362, 0.4952, 0.0154], ["N", 0.0089, 0.8371, 0.013], ["N", 0.0014, 0.3306, 0.0138], ["Ga", 0.1668, 0.6663, 0.056], ["Ga", 0.3331, 0.9989, 0.057], ["Ga", 0.1661, 0.1667, 0.0565], ["Ga", 0.3326, 0.4987, 0.0567], ["Ga", 0.4998, 0.8323, 0.0563], ["Ga", 0.4998, 0.3323, 0.0576], ["Ga", 0.6668, 0.6655, 0.0571], ["Ga", 0.8336, 0.9985, 0.0573], ["Ga", 0.6656, 0.166, 0.0583], ["Ga", 0.8343, 0.4994, 0.0575], ["Ga", 0.0024, 0.835, 0.0564], ["Ga", 0.0015, 0.3345, 0.0568], ["N", 0.0, 0.5, 0.0711], ["N", 0.1667, 0.8333, 0.0711], ["N", 0.0, 0.0, 0.0711], ["N", 0.1667, 0.3333, 0.0711], ["N", 0.3333, 0.6667, 0.0711], ["N", 0.3333, 0.1667, 0.0711], ["N", 0.5, 0.5, 0.0711], ["N", 0.6667, 0.8333, 0.0711], ["N", 0.5, 0.0, 0.0711], ["N", 0.6667, 0.3333, 0.0711], ["N", 0.8333, 0.6667, 0.0711], ["N", 0.8333, 0.1667, 0.0711], ["Ga", 0.0, 0.5, 0.114], ["Ga", 0.1667, 0.8333, 0.114], ["Ga", 0.0, 0.0, 0.114], ["Ga", 0.1667, 0.3333, 0.114], ["Ga", 0.3333, 0.6667, 0.114], ["Ga", 0.3333, 0.1667, 0.114], ["Ga", 0.5, 0.5, 0.114], ["Ga", 0.6667, 0.8333, 0.114], ["Ga", 0.5, 0.0, 0.114], ["Ga", 0.6667, 0.3333, 0.114], ["Ga", 0.8333, 0.6667, 0.114], ["Ga", 0.8333, 0.1667, 0.114], ["N", 0.1667, 0.6667, 0.1281], ["N", 0.3333, 1.0, 0.1281], ["N", 0.1667, 0.1667, 0.1281], ["N", 0.3333, 0.5, 0.1281], ["N", 0.5, 0.8333, 0.1281], ["N", 0.5, 0.3333, 0.1281], ["N", 0.6667, 0.6667, 0.1281], ["N", 0.8333, 1.0, 0.1281], ["N", 0.6667, 0.1667, 0.1281], ["N", 0.8333, 0.5, 0.1281], ["N", 0.0, 0.8333, 0.1281], ["N", 1.0, 0.3333, 0.1281], ["Ga", 0.1667, 0.6667, 0.171], ["Ga", 0.3333, 1.0, 0.171], ["Ga", 0.1667, 0.1667, 0.171], ["Ga", 0.3333, 0.5, 0.171], ["Ga", 0.5, 0.8333, 0.171], ["Ga", 0.5, 0.3333, 0.171], ["Ga", 0.6667, 0.6667, 0.171], ["Ga", 0.8333, 1.0, 0.171], ["Ga", 0.6667, 0.1667, 0.171], ["Ga", 0.8333, 0.5, 0.171], ["Ga", 0.0, 0.8333, 0.171], ["Ga", 1.0, 0.3333, 0.171], ["N", 0.0, 0.5, 0.1851], ["N", 0.1667, 0.8333, 0.1851], ["N", 0.0, 0.0, 0.1851], ["N", 0.1667, 0.3333, 0.1851], ["N", 0.3333, 0.6667, 0.1851], ["N", 0.3333, 0.1667, 0.1851], ["N", 0.5, 0.5, 0.1851], ["N", 0.6667, 0.8333, 0.1851], ["N", 0.5, 0.0, 0.1851], ["N", 0.6667, 0.3333, 0.1851], ["N", 0.8333, 0.6667, 0.1851], ["N", 0.8333, 0.1667, 0.1851], ["Ga", 0.0, 0.5, 0.228], ["Ga", 0.1667, 0.8333, 0.228], ["Ga", 0.0, 0.0, 0.228], ["Ga", 0.1667, 0.3333, 0.228], ["Ga", 0.3333, 0.6667, 0.228], ["Ga", 0.3333, 0.1667, 0.228], ["Ga", 0.5, 0.5, 0.228], ["Ga", 0.6667, 0.8333, 0.228], ["Ga", 0.5, 0.0, 0.228], ["Ga", 0.6667, 0.3333, 0.228], ["Ga", 0.8333, 0.6667, 0.228], ["Ga", 0.8333, 0.1667, 0.228], ["N", 0.1667, 0.6667, 0.2421], ["N", 0.3333, 1.0, 0.2421], ["N", 0.1667, 0.1667, 0.2421], ["N", 0.3333, 0.5, 0.2421], ["N", 0.5, 0.8333, 0.2421], ["N", 0.5, 0.3333, 0.2421], ["N", 0.6667, 0.6667, 0.2421], ["N", 0.8333, 1.0, 0.2421], ["N", 0.6667, 0.1667, 0.2421], ["N", 0.8333, 0.5, 0.2421], ["N", 0.0, 0.8333, 0.2421], ["N", 1.0, 0.3333, 0.2421], ["H", 0.3333, 1.0, 0.2645], ["H", 0.1667, 0.1667, 0.2645], ["H", 0.3333, 0.5, 0.2645], ["H", 0.5, 0.8333, 0.2645], ["H", 0.6667, 0.6667, 0.2645], ["H", 0.6667, 0.1667, 0.2645], ["H", 0.8333, 0.5, 0.2645], ["H", 0.0, 0.8333, 0.2645], ["H", 1.0, 0.3333, 0.2645], ["O", 0.8609, 0.1752, 0.6574], ["O", 0.0659, 0.9791, 0.7631], ["O", 0.7129, 0.2041, 0.7482], ["Hf", 0.0189, 0.0749, 0.731], ["O", 0.6962, 0.3393, 0.9627], ["O", 0.0489, 0.6745, 0.9159], ["Hf", 0.8348, 0.522, 0.6826], ["Hf", 0.7813, 0.1017, 0.8757], ["O", 0.1303, 0.2765, 0.7148], ["Hf", 0.0221, 0.8671, 0.6793], ["O", 0.1648, 0.5468, 0.7067], ["O", 0.7652, 0.4797, 0.9146], ["Ge", 0.3461, 0.0221, 0.9418], ["Ge", 0.4876, 0.6624, 0.7466], ["O", 0.4688, 0.4493, 0.9624], ["O", 0.8811, 0.9027, 0.7062], ["O", 0.8876, 0.6623, 0.8674], ["Ge", 0.8977, 0.5574, 0.9395], ["O", 0.5405, 0.5469, 0.7579], ["Hf", 0.3958, 0.2038, 0.8862], ["O", 0.7131, 0.3774, 0.6555], ["O", 0.2003, 0.4894, 0.9062], ["O", 0.8969, 0.0939, 0.8376], ["Ge", 0.1724, 0.6881, 0.6802], ["O", 0.3978, 0.6177, 0.8356], ["Hf", 0.9484, 0.1803, 0.937], ["O", 0.0039, 0.4969, 0.957], ["O", 0.9622, 0.0077, 0.9574], ["O", 0.4633, 0.5028, 0.6563], ["O", 0.8085, 0.9972, 0.9154], ["O", 0.9992, 0.2262, 0.8931], ["Hf", 0.2896, 0.4563, 0.8097], ["O", 0.9501, 0.9729, 0.653], ["Ge", 0.9782, 0.9885, 0.8412], ["O", 0.1953, 0.7387, 0.7557], ["O", 0.3023, 0.1267, 0.9621], ["O", 0.0355, 0.4333, 0.7614], ["O", 0.3734, 0.765, 0.8998], ["O", 0.4634, 0.6385, 0.7084], ["O", 0.322, 0.1768, 0.653], ["O", 0.3185, 0.5762, 0.7644], ["O", 0.2428, 0.9994, 0.9088], ["O", 0.7748, 0.2086, 0.9137], ["O", 0.5142, 0.0377, 0.9594], ["O", 0.6192, 0.9279, 0.8673], ["Hf", 0.3505, 0.4645, 0.9345], ["Hf", 0.0649, 0.7902, 0.7732], ["Ge", 0.1617, 0.3542, 0.8804], ["O", 0.632, 0.7995, 0.6564], ["O", 0.5053, 0.5824, 0.9053], ["O", 0.1676, 0.8405, 0.859], ["Hf", 0.0468, 0.8312, 0.8915], ["O", 0.1506, 0.3816, 0.8439], ["Ge", 0.4729, 0.9688, 0.689], ["O", 0.9792, 0.9572, 0.8781], ["O", 0.144, 0.3096, 0.9565], ["O", 0.1175, 0.2647, 0.7916], ["O", 0.1542, 0.097, 0.8347], ["O", 0.615, 0.949, 0.7038], ["O", 0.4849, 0.9762, 0.7605], ["O", 0.4073, 0.1094, 0.8512], ["Ge", 0.2924, 0.9453, 0.8342], ["Hf", 0.2276, 0.6722, 0.9271], ["O", 0.1556, 0.3298, 0.6594], ["O", 0.2855, 0.3083, 0.8963], ["Hf", 0.6513, 0.3135, 0.8307], ["O", 0.8305, 0.3369, 0.7997], ["O", 0.5331, 0.0004, 0.6535], ["O", 0.8724, 0.6911, 0.6552], ["O", 0.0301, 0.5238, 0.6591], ["Ge", 0.1744, 0.579, 0.7455], ["O", 0.4127, 0.89, 0.8238], ["Hf", 0.79, 0.9844, 0.6775], ["O", 0.0261, 0.6887, 0.8108], ["Hf", 0.2258, 0.1524, 0.7923], ["O", 0.0311, 0.7038, 0.6992], ["O", 0.8016, 0.1614, 0.9645], ["O", 0.9014, 0.6195, 0.7576], ["O", 0.3292, 0.6676, 0.6555], ["O", 0.4366, 0.3544, 0.7093], ["O", 0.8949, 0.6761, 0.9642], ["Ge", 0.8807, 0.6718, 0.829], ["O", 0.3388, 0.1823, 0.7571], ["O", 0.2358, 0.9645, 0.7996], ["O", 0.8942, 0.0911, 0.7639], ["O", 0.5364, 0.174, 0.7989], ["O", 0.3256, 0.6148, 0.9579], ["Hf", 0.8431, 0.4178, 0.7572], ["O", 0.6371, 0.3756, 0.7492], ["Hf", 0.4998, 0.1645, 0.7473], ["Hf", 0.6851, 0.5777, 0.8892], ["O", 0.7153, 0.5738, 0.7053], ["O", 0.8835, 0.4036, 0.7102], ["O", 0.5684, 0.3714, 0.87], ["O", 0.499, 0.1662, 0.9186], ["O", 0.2496, 0.8427, 0.9573], ["Hf", 0.2742, 0.2608, 0.6844], ["O", 0.3727, 0.3422, 0.8099], ["O", 0.1698, 0.8298, 0.6551], ["O", 0.608, 0.8205, 0.7589], ["O", 0.1514, 0.056, 0.7], ["O", 0.734, 0.5129, 0.8203], ["Hf", 0.502, 0.7238, 0.8706], ["O", 0.3214, 0.818, 0.6996], ["O", 0.6645, 0.7001, 0.8613], ["O", 0.738, 0.2279, 0.8531], ["O", 0.4734, 0.1076, 0.706], ["O", 0.872, 0.129, 0.7107], ["O", 0.8984, 0.8376, 0.8185], ["Ge", 0.8118, 0.868, 0.9372], ["Hf", 0.9071, 0.2037, 0.7998], ["Ge", 0.5812, 0.4723, 0.7288], ["O", 0.6983, 0.0384, 0.7965], ["Ge", 0.472, 0.6532, 0.6707], ["O", 0.6705, 0.7946, 0.9604], ["Hf", 0.7, 0.0212, 0.746], ["Ge", 0.6587, 0.1946, 0.9413], ["O", 0.8382, 0.7555, 0.9153], ["Hf", 0.0052, 0.3293, 0.6903], ["Ge", 0.5287, 0.0073, 0.7982]]}, "structure_after_r2scan": {"lattice_angstrom": [[9.567, 5.524, 0.0], [-9.567, 5.524, 0.0], [0.0, 0.0, 45.56]], "sites_fractional": [["Ga", 0.0037, 0.5074, 0.617], ["Ga", 0.1696, 0.8387, 0.6146], ["Ga", 0.9958, 0.0033, 0.6138], ["Ga", 0.1654, 0.3356, 0.6181], ["Ga", 0.331, 0.668, 0.614], ["Ga", 0.333, 0.1699, 0.6146], ["Ga", 0.4972, 0.4998, 0.6163], ["Ga", 0.661, 0.8306, 0.6141], ["Ga", 0.5012, 0.0043, 0.6148], ["Ga", 0.6714, 0.3408, 0.617], ["Ga", 0.8386, 0.6732, 0.6157], ["Ga", 0.8345, 0.1744, 0.6166], ["N", 0.1672, 0.6706, 0.6014], ["N", 0.3355, 0.0042, 0.6011], ["N", 0.1631, 0.1705, 0.6016], ["N", 0.3306, 0.4999, 0.6017], ["N", 0.4979, 0.8342, 0.6009], ["N", 0.5032, 0.3381, 0.6021], ["N", 0.667, 0.6666, 0.6023], ["N", 0.8261, 0.0021, 0.6018], ["N", 0.6692, 0.1731, 0.6021], ["N", 0.8394, 0.5073, 0.6016], ["N", 0.0033, 0.8399, 0.6009], ["N", 0.0018, 0.3396, 0.6029], ["Ga", 0.166, 0.6666, 0.5586], ["Ga", 0.3337, 0.0006, 0.5586], ["Ga", 0.1662, 0.1678, 0.559], ["Ga", 0.3325, 0.499, 0.559], ["Ga", 0.4996, 0.8335, 0.5584], ["Ga", 0.5013, 0.3344, 0.5593], ["Ga", 0.6668, 0.6659, 0.5591], ["Ga", 0.832, 0.0006, 0.5588], ["Ga", 0.6676, 0.1682, 0.5593], ["Ga", 0.8344, 0.5008, 0.5592], ["Ga", 0.0004, 0.8339, 0.5585], ["Ga", 0.0008, 0.3345, 0.5596], ["N", 0.0, 0.5, 0.5448], ["N", 0.1667, 0.8333, 0.5448], ["N", 0.0, 0.0, 0.5448], ["N", 0.1667, 0.3333, 0.5448], ["N", 0.3333, 0.6667, 0.5448], ["N", 0.3333, 0.1667, 0.5448], ["N", 0.5, 0.5, 0.5448], ["N", 0.6667, 0.8333, 0.5448], ["N", 0.5, 0.0, 0.5448], ["N", 0.6667, 0.3333, 0.5448], ["N", 0.8333, 0.6667, 0.5448], ["N", 0.8333, 0.1667, 0.5448], ["Ga", 0.0, 0.5, 0.5018], ["Ga", 0.1667, 0.8333, 0.5018], ["Ga", 0.0, 0.0, 0.5018], ["Ga", 0.1667, 0.3333, 0.5018], ["Ga", 0.3333, 0.6667, 0.5018], ["Ga", 0.3333, 0.1667, 0.5018], ["Ga", 0.5, 0.5, 0.5018], ["Ga", 0.6667, 0.8333, 0.5018], ["Ga", 0.5, 0.0, 0.5018], ["Ga", 0.6667, 0.3333, 0.5018], ["Ga", 0.8333, 0.6667, 0.5018], ["Ga", 0.8333, 0.1667, 0.5018], ["N", 0.1667, 0.6667, 0.4878], ["N", 0.3333, 1.0, 0.4878], ["N", 0.1667, 0.1667, 0.4878], ["N", 0.3333, 0.5, 0.4878], ["N", 0.5, 0.8333, 0.4878], ["N", 0.5, 0.3333, 0.4878], ["N", 0.6667, 0.6667, 0.4878], ["N", 0.8333, 1.0, 0.4878], ["N", 0.6667, 0.1667, 0.4878], ["N", 0.8333, 0.5, 0.4878], ["N", 0.0, 0.8333, 0.4878], ["N", 1.0, 0.3333, 0.4878], ["Ga", 0.1667, 0.6667, 0.4448], ["Ga", 0.3333, 1.0, 0.4448], ["Ga", 0.1667, 0.1667, 0.4448], ["Ga", 0.3333, 0.5, 0.4448], ["Ga", 0.5, 0.8333, 0.4448], ["Ga", 0.5, 0.3333, 0.4448], ["Ga", 0.6667, 0.6667, 0.4448], ["Ga", 0.8333, 1.0, 0.4448], ["Ga", 0.6667, 0.1667, 0.4448], ["Ga", 0.8333, 0.5, 0.4448], ["Ga", 0.0, 0.8333, 0.4448], ["Ga", 1.0, 0.3333, 0.4448], ["N", 0.0, 0.5, 0.4308], ["N", 0.1667, 0.8333, 0.4308], ["N", 0.0, 0.0, 0.4308], ["N", 0.1667, 0.3333, 0.4308], ["N", 0.3333, 0.6667, 0.4308], ["N", 0.3333, 0.1667, 0.4308], ["N", 0.5, 0.5, 0.4308], ["N", 0.6667, 0.8333, 0.4308], ["N", 0.5, 0.0, 0.4308], ["N", 0.6667, 0.3333, 0.4308], ["N", 0.8333, 0.6667, 0.4308], ["N", 0.8333, 0.1667, 0.4308], ["Ga", 0.0, 0.5, 0.3878], ["Ga", 0.1667, 0.8333, 0.3878], ["Ga", 0.0, 0.0, 0.3878], ["Ga", 0.1667, 0.3333, 0.3878], ["Ga", 0.3333, 0.6667, 0.3878], ["Ga", 0.3333, 0.1667, 0.3878], ["Ga", 0.5, 0.5, 0.3878], ["Ga", 0.6667, 0.8333, 0.3878], ["Ga", 0.5, 0.0, 0.3878], ["Ga", 0.6667, 0.3333, 0.3878], ["Ga", 0.8333, 0.6667, 0.3878], ["Ga", 0.8333, 0.1667, 0.3878], ["N", 0.1667, 0.6667, 0.3738], ["N", 0.3333, 1.0, 0.3738], ["N", 0.1667, 0.1667, 0.3738], ["N", 0.3333, 0.5, 0.3738], ["N", 0.5, 0.8333, 0.3738], ["N", 0.5, 0.3333, 0.3738], ["N", 0.6667, 0.6667, 0.3738], ["N", 0.8333, 1.0, 0.3738], ["N", 0.6667, 0.1667, 0.3738], ["N", 0.8333, 0.5, 0.3738], ["N", 0.0, 0.8333, 0.3738], ["N", 1.0, 0.3333, 0.3738], ["H", 0.3333, 1.0, 0.3514], ["H", 0.1667, 0.1667, 0.3514], ["H", 0.3333, 0.5, 0.3514], ["H", 0.5, 0.8333, 0.3514], ["H", 0.6667, 0.6667, 0.3514], ["H", 0.6667, 0.1667, 0.3514], ["H", 0.8333, 0.5, 0.3514], ["H", 0.0, 0.8333, 0.3514], ["H", 1.0, 0.3333, 0.3514], ["Ga", 0.9972, 0.4953, 0.9986], ["Ga", 0.1739, 0.8326, 0.9979], ["Ga", 0.9984, 0.999, 0.9987], ["Ga", 0.1645, 0.3286, 0.9983], ["Ga", 0.333, 0.6578, 0.9988], ["Ga", 0.3319, 0.1633, 0.0011], ["Ga", 0.5005, 0.4928, 0.0008], ["Ga", 0.6674, 0.827, 0.9999], ["Ga", 0.5015, 0.9998, 0.0007], ["Ga", 0.6676, 0.3309, 0.0025], ["Ga", 0.8375, 0.6633, 0.002], ["Ga", 0.8284, 0.1632, 0.004], ["N", 0.1672, 0.6631, 0.0123], ["N", 0.3345, 0.996, 0.0146], ["N", 0.1635, 0.1641, 0.0136], ["N", 0.3314, 0.4937, 0.014], ["N", 0.4989, 0.8289, 0.0122], ["N", 0.4992, 0.3273, 0.0151], ["N", 0.6675, 0.6606, 0.0144], ["N", 0.8317, 0.9951, 0.0146], ["N", 0.6627, 0.1625, 0.0164], ["N", 0.8357, 0.4964, 0.0155], ["N", 0.0077, 0.8375, 0.0129], ["N", 0.0009, 0.3321, 0.0138], ["Ga", 0.1667, 0.6665, 0.0559], ["Ga", 0.3332, 0.9992, 0.057], ["Ga", 0.1657, 0.1666, 0.0565], ["Ga", 0.3325, 0.4988, 0.0567], ["Ga", 0.4997, 0.8327, 0.0562], ["Ga", 0.4997, 0.3325, 0.0574], ["Ga", 0.6666, 0.6655, 0.0571], ["Ga", 0.8334, 0.9987, 0.0572], ["Ga", 0.6655, 0.1661, 0.0582], ["Ga", 0.8342, 0.4996, 0.0576], ["Ga", 0.0023, 0.8351, 0.0563], ["Ga", 0.0014, 0.3345, 0.0568], ["N", 0.0, 0.5, 0.0711], ["N", 0.1667, 0.8333, 0.0711], ["N", 0.0, 0.0, 0.0711], ["N", 0.1667, 0.3333, 0.0711], ["N", 0.3333, 0.6667, 0.0711], ["N", 0.3333, 0.1667, 0.0711], ["N", 0.5, 0.5, 0.0711], ["N", 0.6667, 0.8333, 0.0711], ["N", 0.5, 0.0, 0.0711], ["N", 0.6667, 0.3333, 0.0711], ["N", 0.8333, 0.6667, 0.0711], ["N", 0.8333, 0.1667, 0.0711], ["Ga", 0.0, 0.5, 0.114], ["Ga", 0.1667, 0.8333, 0.114], ["Ga", 0.0, 0.0, 0.114], ["Ga", 0.1667, 0.3333, 0.114], ["Ga", 0.3333, 0.6667, 0.114], ["Ga", 0.3333, 0.1667, 0.114], ["Ga", 0.5, 0.5, 0.114], ["Ga", 0.6667, 0.8333, 0.114], ["Ga", 0.5, 0.0, 0.114], ["Ga", 0.6667, 0.3333, 0.114], ["Ga", 0.8333, 0.6667, 0.114], ["Ga", 0.8333, 0.1667, 0.114], ["N", 0.1667, 0.6667, 0.1281], ["N", 0.3333, 1.0, 0.1281], ["N", 0.1667, 0.1667, 0.1281], ["N", 0.3333, 0.5, 0.1281], ["N", 0.5, 0.8333, 0.1281], ["N", 0.5, 0.3333, 0.1281], ["N", 0.6667, 0.6667, 0.1281], ["N", 0.8333, 1.0, 0.1281], ["N", 0.6667, 0.1667, 0.1281], ["N", 0.8333, 0.5, 0.1281], ["N", 0.0, 0.8333, 0.1281], ["N", 1.0, 0.3333, 0.1281], ["Ga", 0.1667, 0.6667, 0.171], ["Ga", 0.3333, 1.0, 0.171], ["Ga", 0.1667, 0.1667, 0.171], ["Ga", 0.3333, 0.5, 0.171], ["Ga", 0.5, 0.8333, 0.171], ["Ga", 0.5, 0.3333, 0.171], ["Ga", 0.6667, 0.6667, 0.171], ["Ga", 0.8333, 1.0, 0.171], ["Ga", 0.6667, 0.1667, 0.171], ["Ga", 0.8333, 0.5, 0.171], ["Ga", 0.0, 0.8333, 0.171], ["Ga", 1.0, 0.3333, 0.171], ["N", 0.0, 0.5, 0.1851], ["N", 0.1667, 0.8333, 0.1851], ["N", 0.0, 0.0, 0.1851], ["N", 0.1667, 0.3333, 0.1851], ["N", 0.3333, 0.6667, 0.1851], ["N", 0.3333, 0.1667, 0.1851], ["N", 0.5, 0.5, 0.1851], ["N", 0.6667, 0.8333, 0.1851], ["N", 0.5, 0.0, 0.1851], ["N", 0.6667, 0.3333, 0.1851], ["N", 0.8333, 0.6667, 0.1851], ["N", 0.8333, 0.1667, 0.1851], ["Ga", 0.0, 0.5, 0.228], ["Ga", 0.1667, 0.8333, 0.228], ["Ga", 0.0, 0.0, 0.228], ["Ga", 0.1667, 0.3333, 0.228], ["Ga", 0.3333, 0.6667, 0.228], ["Ga", 0.3333, 0.1667, 0.228], ["Ga", 0.5, 0.5, 0.228], ["Ga", 0.6667, 0.8333, 0.228], ["Ga", 0.5, 0.0, 0.228], ["Ga", 0.6667, 0.3333, 0.228], ["Ga", 0.8333, 0.6667, 0.228], ["Ga", 0.8333, 0.1667, 0.228], ["N", 0.1667, 0.6667, 0.2421], ["N", 0.3333, 1.0, 0.2421], ["N", 0.1667, 0.1667, 0.2421], ["N", 0.3333, 0.5, 0.2421], ["N", 0.5, 0.8333, 0.2421], ["N", 0.5, 0.3333, 0.2421], ["N", 0.6667, 0.6667, 0.2421], ["N", 0.8333, 1.0, 0.2421], ["N", 0.6667, 0.1667, 0.2421], ["N", 0.8333, 0.5, 0.2421], ["N", 0.0, 0.8333, 0.2421], ["N", 1.0, 0.3333, 0.2421], ["H", 0.3333, 1.0, 0.2645], ["H", 0.1667, 0.1667, 0.2645], ["H", 0.3333, 0.5, 0.2645], ["H", 0.5, 0.8333, 0.2645], ["H", 0.6667, 0.6667, 0.2645], ["H", 0.6667, 0.1667, 0.2645], ["H", 0.8333, 0.5, 0.2645], ["H", 0.0, 0.8333, 0.2645], ["H", 1.0, 0.3333, 0.2645], ["O", 0.8627, 0.1786, 0.6575], ["O", 0.0647, 0.9858, 0.764], ["O", 0.7124, 0.2114, 0.7482], ["Hf", 0.0212, 0.0825, 0.7318], ["O", 0.6936, 0.3427, 0.9628], ["O", 0.0442, 0.6763, 0.9163], ["Hf", 0.8368, 0.5254, 0.6824], ["Hf", 0.7759, 0.1044, 0.8759], ["O", 0.1341, 0.2842, 0.7152], ["Hf", 0.0228, 0.8717, 0.6803], ["O", 0.1674, 0.5539, 0.707], ["O", 0.7615, 0.4806, 0.9141], ["Ge", 0.3427, 0.0249, 0.9415], ["Ge", 0.4901, 0.6708, 0.7467], ["O", 0.4663, 0.4532, 0.9621], ["O", 0.8837, 0.909, 0.707], ["O", 0.8849, 0.6651, 0.8673], ["Ge", 0.8924, 0.558, 0.9395], ["O", 0.5443, 0.5564, 0.7577], ["Hf", 0.3911, 0.2064, 0.8856], ["O", 0.7154, 0.3811, 0.6553], ["O", 0.1954, 0.4926, 0.9064], ["O", 0.8936, 0.0954, 0.8383], ["Ge", 0.1749, 0.6941, 0.6803], ["O", 0.3903, 0.618, 0.837], ["Hf", 0.9459, 0.1814, 0.9371], ["O", 0.9998, 0.4993, 0.9573], ["O", 0.9584, 0.0066, 0.9575], ["O", 0.4677, 0.5093, 0.6565], ["O", 0.8041, 0.999, 0.9155], ["O", 0.9943, 0.2299, 0.8934], ["Hf", 0.2845, 0.4616, 0.81], ["O", 0.9525, 0.9761, 0.6533], ["Ge", 0.9773, 0.9931, 0.8421], ["O", 0.1959, 0.7483, 0.7558], ["O", 0.2986, 0.1284, 0.9622], ["O", 0.0384, 0.4455, 0.7619], ["O", 0.3715, 0.7684, 0.9009], ["O", 0.4667, 0.6454, 0.7085], ["O", 0.3219, 0.181, 0.6533], ["O", 0.3212, 0.5862, 0.7644], ["O", 0.2391, 0.0016, 0.9088], ["O", 0.7688, 0.2104, 0.9136], ["O", 0.511, 0.0417, 0.9593], ["O", 0.6134, 0.9318, 0.8678], ["Hf", 0.3457, 0.4652, 0.9345], ["Hf", 0.0627, 0.7961, 0.7735], ["Ge", 0.1565, 0.358, 0.8805], ["O", 0.635, 0.8067, 0.6567], ["O", 0.5015, 0.584, 0.9053], ["O", 0.1647, 0.8406, 0.8593], ["Hf", 0.0438, 0.832, 0.8917], ["O", 0.1423, 0.3828, 0.8439], ["Ge", 0.4747, 0.9755, 0.6892], ["O", 0.978, 0.9602, 0.8789], ["O", 0.1414, 0.3098, 0.9567], ["O", 0.1153, 0.2682, 0.7921], ["O", 0.1539, 0.1029, 0.836], ["O", 0.6185, 0.959, 0.7038], ["O", 0.4851, 0.9835, 0.7605], ["O", 0.4035, 0.1094, 0.8515], ["Ge", 0.2897, 0.9455, 0.8346], ["Hf", 0.224, 0.6749, 0.9275], ["O", 0.1577, 0.3325, 0.6594], ["O", 0.2806, 0.3111, 0.8959], ["Hf", 0.6527, 0.3199, 0.8303], ["O", 0.8285, 0.3427, 0.7997], ["O", 0.5324, 0.0067, 0.6536], ["O", 0.875, 0.6951, 0.6553], ["O", 0.0324, 0.5278, 0.6591], ["Ge", 0.1771, 0.5895, 0.7457], ["O", 0.4113, 0.893, 0.8236], ["Hf", 0.7937, 0.9904, 0.6781], ["O", 0.0233, 0.6916, 0.8109], ["Hf", 0.2259, 0.1584, 0.7934], ["O", 0.0332, 0.708, 0.6995], ["O", 0.8019, 0.1661, 0.9644], ["O", 0.9013, 0.6262, 0.7575], ["O", 0.331, 0.6712, 0.6556], ["O", 0.4391, 0.3577, 0.7099], ["O", 0.8846, 0.6752, 0.9638], ["Ge", 0.8785, 0.6767, 0.829], ["O", 0.3371, 0.1884, 0.758], ["O", 0.2335, 0.9684, 0.8003], ["O", 0.8951, 0.1005, 0.7643], ["O", 0.5332, 0.1789, 0.7992], ["O", 0.3201, 0.6148, 0.9581], ["Hf", 0.8441, 0.4243, 0.7572], ["O", 0.6374, 0.3828, 0.75], ["Hf", 0.4987, 0.1722, 0.7475], ["Hf", 0.6806, 0.5799, 0.8889], ["O", 0.7172, 0.5769, 0.705], ["O", 0.8852, 0.4077, 0.7103], ["O", 0.5644, 0.373, 0.8697], ["O", 0.4955, 0.1707, 0.9184], ["O", 0.2457, 0.8454, 0.9574], ["Hf", 0.2761, 0.2647, 0.6849], ["O", 0.3699, 0.35, 0.8106], ["O", 0.1716, 0.8339, 0.6552], ["O", 0.6112, 0.8291, 0.7587], ["O", 0.1526, 0.0614, 0.7007], ["O", 0.7308, 0.5191, 0.8202], ["Hf", 0.499, 0.7267, 0.8712], ["O", 0.3252, 0.8223, 0.6997], ["O", 0.6617, 0.7046, 0.8613], ["O", 0.7373, 0.2314, 0.8523], ["O", 0.4718, 0.1123, 0.7064], ["O", 0.8758, 0.1354, 0.711], ["O", 0.8989, 0.8438, 0.819], ["Ge", 0.8063, 0.8689, 0.9372], ["Hf", 0.9049, 0.208, 0.801], ["Ge", 0.5838, 0.4796, 0.7289], ["O", 0.6972, 0.0459, 0.7967], ["Ge", 0.4747, 0.6593, 0.6708], ["O", 0.665, 0.797, 0.9604], ["Hf", 0.7019, 0.0301, 0.7464], ["Ge", 0.6528, 0.1987, 0.9408], ["O", 0.8324, 0.7567, 0.9151], ["Hf", 0.0089, 0.3352, 0.6907], ["Ge", 0.5267, 0.0126, 0.7982]]}, "definitions": "The barrier for holes is the channel's valence edge less the insulator's, and that for electrons is the insulator's conduction edge less the channel's. By our own rule, the glass's valence edge passes over one filled level for every 20 anions, which in oxides usually puts it 0.2 to 0.7 eV under the highest, and with nitrogen can put it further. Its conduction edge passes over up to as many empty levels that are spread over fewer than ten atoms.", "run_times": ["r²SCAN and HSE06 on the channel's crystal (4 atoms): 11 s on 16 vCPUs (Intel Xeon).", "melt, quench and vibrations of the glass with PET-MAD, 6 runs (105 atoms): 2,201 to 2,334 s each on 4 vCPUs (AMD EPYC).", "r²SCAN relaxation of the glass in the DFT code, 6 runs (105 atoms): 218 to 777 s each on 16 vCPUs (AMD EPYC, Intel Xeon).", "levels of the glass in the DFT code, once with HSE06 and twice with dielectric-dependent PBE0, 6 runs (105 atoms): 454 to 1,635 s each on 16 vCPUs (AMD EPYC, Intel Xeon).", "melt and quench of the insulator on the channel with PET-MAD, 10 runs (288 atoms): 1,065 to 1,591 s each on 16 vCPUs (AMD EPYC).", "r²SCAN relaxation of the stack in the DFT code, 10 runs (378 atoms): 314 to 1,079 s each on 16 vCPUs (AMD EPYC, Intel Xeon)."]}